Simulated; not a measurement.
{"formula": "CrIr5", "space_group": "Cmmm", "property": "orbital make-up of the electronic states", "method": {"name": "r²SCAN, with Löwdin's projections of the states", "program": "our DFT code", "known_error": "In our tests on 61 crystals, our DFT code and VASP agreed within 0.05 eV on a centre and 1 point on a share nine times in ten, but another choice of orbitals often changes a share by 10 to 60% of itself, and typically moves a centre by 0.1 eV, or by 0.3 for an early metal's d and 0.7 for a metal's p."}, "notes": ["Our DFT code projects the states on free atoms' orbitals, made orthogonal by Löwdin's method, and our own script averages over energy, so counts and shares are approximate.", "A shell's centre is the mean energy of the middle 80% of its filled states, over all its element's atoms, and its marks are the means around their 10% and 90% points. Its count includes its share of the bonds, so a formally empty shell has one too.", "Energies are from the Fermi level, and states are counted down to −12 eV, or −17 for Cr 3d. A shell may have gaps between its marks, so its centre is a mean and needn't be a level. Weight in a distant band can pull a mark far out, and the centre too.", "Densities of states are of both spins, and are converged to about 5%, except beside narrow peaks and in dips. Those at the Fermi level are averaged over about 0.1 eV, so beside a steep edge they take in its tail.", "The rest of the states lies in shells that aren't named, such as most elements' outer s, or in no orbital, as between the atoms. Most metals' empty p shells aren't projected on, so their neighbours' counts and shares take in part of that weight.", "These states are calculated without spin–orbit coupling, which would split Ir 5d.", "The remaining notes are on the crystal's structure and ground state.", "r²SCAN puts the magnetic metals Cr, Fe and Co too low in energy beside many of their compounds, so one that has been made can seem unstable, most of all where that element is among its competing phases.", "r²SCAN can give a metal moments that are too large, or that the real one lacks, and can choose the wrong order."], "structure": {"cell": {"a": 3.816, "b": 11.463, "c": 3.821}, "sites": [["Cr", "2a", 0, 0, 0], ["Ir", "2c", 0.5, 0, 0.5], ["Ir", "4i", 0, 0.3367, 0], ["Ir", "4j", 0, 0.1656, 0.5]], "relaxed_in": "r²SCAN", "starting_structure": "a calculated one from the Alexandria database"}, "values": {"filled_shells": {"Cr 3d": {"electrons_per_atom": 5.0, "centre_eV": -2.48, "lower_mark_eV": -5.8, "upper_mark_eV": -0.6}, "Ir 5d": {"electrons_per_atom": 7.8, "centre_eV": -3.79, "lower_mark_eV": -6.6, "upper_mark_eV": -0.9}}, "states_at_the_fermi_level_per_eV_per_atom": 0.75, "mean_states_per_eV_per_atom_in_ranges_from_the_fermi_level": {"−1.5 to 0 eV": 0.99, "−0.3 to 0 eV": 0.79, "0 to 0.3 eV": 0.7, "0 to 1.5 eV": 0.9}, "shares_at_the_fermi_level_percent": {"Ir 5d": 78, "Cr 3d": 16, "the rest": 6}, "states_at_the_fermi_level_per_eV_per_atom_of_its_element": {"Cr 3d": 0.72, "Ir 5d": 0.7}}, "ground_state": {"method": "r²SCAN", "program": "our DFT code", "energy_above_hull_meV_per_atom": 22, "magnetic_order": "ferromagnetic"}, "notes_on_the_results": {"notes": ["Within 1.5 eV of the Fermi level the density of states, per eV and atom and averaged over about 0.1 eV, is highest (1.32) at the lower end of that range. Within 1.5 eV of the Fermi level it is lowest (0.69) at +0.15 eV."]}, "run_times": {"this_property": ["Our DFT code, r²SCAN single point with density of states (6 atoms, 900 k-points, 5,508-point k-mesh for the density of states, spin-polarised): 46 s on 16 vCPUs (AMD EPYC)."]}}